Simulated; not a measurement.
{"series": "recombinative desorption, as the reaction changes (crystal: GaN; face: (10-10); cover of the other sites: none; site: two bonded surface atoms; site's atoms: Al and N)", "what_changes": "the reaction", "about": "These values are gathered from the members' own records, and the series may have further members that aren't given here. A pair of members is compared in the methods that have both. The methods disagree on it if two put it in opposite orders, each by more than any stated margin, and it's otherwise too close to tell if one is within that margin. Signs are counted likewise. A percentage is null where the mean size is within the margin. Agreement between methods doesn't show that they're right.", "quantities": [{"quantity": "the barrier from the lowest earlier minimum on the surface to the saddle, in eV", "methods_and_checks": ["Plane-wave PAW DFT on slabs in the DFT code, with no zero-point terms. A learned potential proposed the structures, r²SCAN+rVV10 converged them, and any other method is a single point on those. This sort of step missed our check against measurements. Against 6 measured barriers to the desorption of H₂ from Si, Ge and diamond, and of HCl and HBr from Ge, with zero-point terms added and the lowest of our mechanisms for each, r²SCAN+rVV10 was off by 0.33 eV on average (15% of their mean size), and too high in 4. On the same structures the error was 0.34 eV (15%) in HSE06-D3(BJ), 0.43 eV (19%) in rev-vdW-DF2, 0.49 eV (21%) in RPBE. Of 8 differences over 0.3 eV between those cases, r²SCAN+rVV10 had the right sign in 8, and was off by 0.63 eV (39%) on average. Most of the references rest on desorption peaks with an assumed prefactor, and are uncertain by about 15%. The largest misses, on diamond, are each for one mechanism. RPBE has no dispersion term, so can put a state that dispersion binds, as it does a large adsorbed molecule, far too high. The methods' agreement is therefore also counted without it."], "members": [{"member": "CH₃* + H* → CH₄(g), at two bonded surface atoms (Al–CH₃ and N–H)", "r²SCAN+rVV10": 1.9, "HSE06-D3(BJ)": 1.97, "rev-vdW-DF2": 1.86, "RPBE": 1.89, "ωB97M-V": 2.12}, {"member": "H* + H* → H₂(g), at two bonded surface atoms (Al–H and N–H)", "r²SCAN+rVV10": 1.9, "HSE06-D3(BJ)": 1.99, "rev-vdW-DF2": 1.86, "RPBE": 1.87, "ωB97M-V": 2.12}], "agreement": {"margin": 0.03, "all methods but RPBE": {"on_each_member's_sign": {"agree": 2, "disagree": 0}, "on_each_pair's_order": {"agree": 0, "disagree": 0, "too_close_to_tell": 1}}, "all methods": {"on_each_member's_sign": {"agree": 2, "disagree": 0}, "on_each_pair's_order": {"agree": 0, "disagree": 0, "too_close_to_tell": 1}}, "HSE06-D3(BJ) against r²SCAN+rVV10": {"on_each_member's_sign": {"agree": 2, "disagree": 0}, "on_each_pair's_order": {"agree": 0, "disagree": 0, "too_close_to_tell": 1}, "mean_difference": 0.08, "mean_absolute_difference_as_percent_of_the_mean_size": 4.2, "mean_absolute_difference_in_changes_between_members_as_percent_of_their_mean_size": null}, "rev-vdW-DF2 against r²SCAN+rVV10": {"on_each_member's_sign": {"agree": 2, "disagree": 0}, "on_each_pair's_order": {"agree": 0, "disagree": 0, "too_close_to_tell": 1}, "mean_difference": -0.04, "mean_absolute_difference_as_percent_of_the_mean_size": 2.1, "mean_absolute_difference_in_changes_between_members_as_percent_of_their_mean_size": null}, "ωB97M-V against r²SCAN+rVV10": {"on_each_member's_sign": {"agree": 2, "disagree": 0}, "on_each_pair's_order": {"agree": 0, "disagree": 0, "too_close_to_tell": 1}, "mean_difference": 0.22, "mean_absolute_difference_as_percent_of_the_mean_size": 11.6, "mean_absolute_difference_in_changes_between_members_as_percent_of_their_mean_size": null}, "RPBE against r²SCAN+rVV10": {"on_each_member's_sign": {"agree": 2, "disagree": 0}, "on_each_pair's_order": {"agree": 0, "disagree": 0, "too_close_to_tell": 1}, "mean_difference": -0.02, "mean_absolute_difference_as_percent_of_the_mean_size": 1.1, "mean_absolute_difference_in_changes_between_members_as_percent_of_their_mean_size": null}}}, {"quantity": "the largest rise on the whole way from the reactants to the products, any desorption included, in eV", "methods_and_checks": ["Plane-wave PAW DFT on slabs in the DFT code, with no zero-point terms. A learned potential proposed the structures, r²SCAN+rVV10 converged them, and any other method is a single point on those. This sort of step missed our check against measurements. Against 6 measured barriers to the desorption of H₂ from Si, Ge and diamond, and of HCl and HBr from Ge, with zero-point terms added and the lowest of our mechanisms for each, r²SCAN+rVV10 was off by 0.33 eV on average (15% of their mean size), and too high in 4. On the same structures the error was 0.34 eV (15%) in HSE06-D3(BJ), 0.43 eV (19%) in rev-vdW-DF2, 0.49 eV (21%) in RPBE. Of 8 differences over 0.3 eV between those cases, r²SCAN+rVV10 had the right sign in 8, and was off by 0.63 eV (39%) on average. Most of the references rest on desorption peaks with an assumed prefactor, and are uncertain by about 15%. The largest misses, on diamond, are each for one mechanism. RPBE has no dispersion term, so can put a state that dispersion binds, as it does a large adsorbed molecule, far too high. The methods' agreement is therefore also counted without it."], "members": [{"member": "CH₃* + H* → CH₄(g), at two bonded surface atoms (Al–CH₃ and N–H)", "r²SCAN+rVV10": 1.9, "HSE06-D3(BJ)": 1.97, "rev-vdW-DF2": 1.86, "RPBE": 1.89, "ωB97M-V": 2.12}, {"member": "H* + H* → H₂(g), at two bonded surface atoms (Al–H and N–H)", "r²SCAN+rVV10": 1.9, "HSE06-D3(BJ)": 1.99, "rev-vdW-DF2": 1.86, "RPBE": 1.87, "ωB97M-V": 2.12}], "agreement": {"margin": 0.03, "all methods but RPBE": {"on_each_member's_sign": {"agree": 2, "disagree": 0}, "on_each_pair's_order": {"agree": 0, "disagree": 0, "too_close_to_tell": 1}}, "all methods": {"on_each_member's_sign": {"agree": 2, "disagree": 0}, "on_each_pair's_order": {"agree": 0, "disagree": 0, "too_close_to_tell": 1}}, "HSE06-D3(BJ) against r²SCAN+rVV10": {"on_each_member's_sign": {"agree": 2, "disagree": 0}, "on_each_pair's_order": {"agree": 0, "disagree": 0, "too_close_to_tell": 1}, "mean_difference": 0.08, "mean_absolute_difference_as_percent_of_the_mean_size": 4.2, "mean_absolute_difference_in_changes_between_members_as_percent_of_their_mean_size": null}, "rev-vdW-DF2 against r²SCAN+rVV10": {"on_each_member's_sign": {"agree": 2, "disagree": 0}, "on_each_pair's_order": {"agree": 0, "disagree": 0, "too_close_to_tell": 1}, "mean_difference": -0.04, "mean_absolute_difference_as_percent_of_the_mean_size": 2.1, "mean_absolute_difference_in_changes_between_members_as_percent_of_their_mean_size": null}, "ωB97M-V against r²SCAN+rVV10": {"on_each_member's_sign": {"agree": 2, "disagree": 0}, "on_each_pair's_order": {"agree": 0, "disagree": 0, "too_close_to_tell": 1}, "mean_difference": 0.22, "mean_absolute_difference_as_percent_of_the_mean_size": 11.6, "mean_absolute_difference_in_changes_between_members_as_percent_of_their_mean_size": null}, "RPBE against r²SCAN+rVV10": {"on_each_member's_sign": {"agree": 2, "disagree": 0}, "on_each_pair's_order": {"agree": 0, "disagree": 0, "too_close_to_tell": 1}, "mean_difference": -0.02, "mean_absolute_difference_as_percent_of_the_mean_size": 1.1, "mean_absolute_difference_in_changes_between_members_as_percent_of_their_mean_size": null}}}, {"quantity": "the reaction energy, in eV", "methods_and_checks": ["Plane-wave PAW DFT on slabs in the DFT code, with no zero-point terms. A learned potential proposed the structures, r²SCAN+rVV10 converged them, and any other method is a single point on those. This sort of step missed our check against measurements. Against 6 measured barriers to the desorption of H₂ from Si, Ge and diamond, and of HCl and HBr from Ge, with zero-point terms added and the lowest of our mechanisms for each, r²SCAN+rVV10 was off by 0.33 eV on average (15% of their mean size), and too high in 4. On the same structures the error was 0.34 eV (15%) in HSE06-D3(BJ), 0.43 eV (19%) in rev-vdW-DF2, 0.49 eV (21%) in RPBE. Of 8 differences over 0.3 eV between those cases, r²SCAN+rVV10 had the right sign in 8, and was off by 0.63 eV (39%) on average. Most of the references rest on desorption peaks with an assumed prefactor, and are uncertain by about 15%. The largest misses, on diamond, are each for one mechanism. RPBE has no dispersion term, so can put a state that dispersion binds, as it does a large adsorbed molecule, far too high. The methods' agreement is therefore also counted without it."], "members": [{"member": "CH₃* + H* → CH₄(g), at two bonded surface atoms (Al–CH₃ and N–H)", "r²SCAN+rVV10": 1.57, "HSE06-D3(BJ)": 1.67, "rev-vdW-DF2": 1.43, "RPBE": 1.06, "ωB97M-V": 1.62}, {"member": "H* + H* → H₂(g), at two bonded surface atoms (Al–H and N–H)", "r²SCAN+rVV10": 1.73, "HSE06-D3(BJ)": 1.84, "rev-vdW-DF2": 1.58, "RPBE": 1.42, "ωB97M-V": 1.79}], "agreement": {"margin": 0.03, "all methods but RPBE": {"on_each_member's_sign": {"agree": 2, "disagree": 0}, "on_each_pair's_order": {"agree": 1, "disagree": 0}}, "all methods": {"on_each_member's_sign": {"agree": 2, "disagree": 0}, "on_each_pair's_order": {"agree": 1, "disagree": 0}}, "HSE06-D3(BJ) against r²SCAN+rVV10": {"on_each_member's_sign": {"agree": 2, "disagree": 0}, "on_each_pair's_order": {"agree": 1, "disagree": 0}, "mean_difference": 0.105, "mean_absolute_difference_as_percent_of_the_mean_size": 6.4, "mean_absolute_difference_in_changes_between_members_as_percent_of_their_mean_size": 6.3}, "rev-vdW-DF2 against r²SCAN+rVV10": {"on_each_member's_sign": {"agree": 2, "disagree": 0}, "on_each_pair's_order": {"agree": 1, "disagree": 0}, "mean_difference": -0.145, "mean_absolute_difference_as_percent_of_the_mean_size": 8.8, "mean_absolute_difference_in_changes_between_members_as_percent_of_their_mean_size": 6.2}, "ωB97M-V against r²SCAN+rVV10": {"on_each_member's_sign": {"agree": 2, "disagree": 0}, "on_each_pair's_order": {"agree": 1, "disagree": 0}, "mean_difference": 0.055, "mean_absolute_difference_as_percent_of_the_mean_size": 3.3, "mean_absolute_difference_in_changes_between_members_as_percent_of_their_mean_size": 6.3}, "RPBE against r²SCAN+rVV10": {"on_each_member's_sign": {"agree": 2, "disagree": 0}, "on_each_pair's_order": {"agree": 1, "disagree": 0}, "mean_difference": -0.41, "mean_absolute_difference_as_percent_of_the_mean_size": 24.8, "mean_absolute_difference_in_changes_between_members_as_percent_of_their_mean_size": 125.0}}}]}